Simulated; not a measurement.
{"material": "amorphous Nd₀.₅Zn₀.₅O₀.₉₁N₀.₂₃ on monolayer WSe₂", "family": "amorphous insulators on monolayer channels", "design": {"channel": "WSe2", "host": "Zn", "guest": "Nd", "share": 0.5, "nitrogen": 0.2}, "what": "one periodic stack of amorphous Nd₀.₅Zn₀.₅O₀.₉₁N₀.₂₃ and monolayer WSe₂, with two interfaces", "formula": "Nd31W12Zn31H8N15O59Se24", "method": "A stack is periodic, with one perfect trigonal prismatic sheet of 12 formula units between the two faces of a film of the insulator. The film was melted and quenched alone by the learned potential PET-MAD, with every mass set to 25 u, and four hydrogens on each face, which extra anions balance (two H₂O in an oxide). Restraints kept it within 21 Å, the anions apart, and each hydrogen on an anion near its face. That potential, with D3's dispersion, laid the sheet on the film and set the stack's height. Then r²SCAN+rVV10 relaxed its atoms for up to about eight steps at Γ, and r²SCAN at one other k-point lined up the sheet and the film's middle by the potentials at their atoms. The insulator's edges are medians over 5 cells of the glass alone, which PET-MAD quenched and r²SCAN relaxed. They are from PBE0 with 1/ε∞ of exact exchange, in one snapshot of PET-MAD's zero-point and 300 K vibrations. The sheet is cut from the 2H crystal, as r²SCAN+rVV10 relaxes that. Its edges are the free sheet's in HSE06, each moved as spin–orbit coupling moves r²SCAN's. The code is our DFT code, but for the crystal, the spin–orbit shifts and the glass's ε∞, which are VASP's.", "check_against_measurements": {"summary": "This method failed its check, against 20 barriers for holes by photoemission on MoS₂ and WS₂ of one or more layers. A change of insulator was 1.31 eV off (root mean square), where 0.5 was allowed and predicting no change gives 1.28. The values were 1.0 eV off, and the worst, one each of TiO₂ and ZnO, 2.5 eV. Three changes of channel on silica were 0.95 eV off, against 0.57. Six conduction edges by internal photoemission were from 0.4 eV too low to 1.4 eV too high. These figures are from before hydrogen was tethered to the anions in the melt. The channel's gap, which the barrier for electrons subtracts, is unchecked, as are the density, the permittivity and the bonds.", "properties": {}}, "known_limit": "Where our DFT code holds a lanthanide's 4f shell in the core, it uses pslibrary's PAW files with an added f projector. That projector was set by agreement with VASP, so a repeat in VASP isn't wholly independent.", "caveats": ["The barriers rest on the dipoles of the film's faces, which the potential and the assumed amount of hydrogen set, and the standard errors leave that out. The potential feels no long-range field, and nothing keeps a film unpolarised. So a stack's barriers are for the film's middle, between faces whose own can differ by 2 eV. An insulator that is grown on a sheet may meet it quite differently, and its screening of the sheet's gap isn't included.", "A stack has a gap if r²SCAN gives it over 0.3 eV at its one k-point. The others are averaged in, and the mean is unsound if they are the majority.", "The learned potential treated Nd as La. DFT has Nd with its 4f shell in the core, so the edges leave out any 4f levels.", "By our own rule, a cell is partly crystallised if its cations' strongest Bragg peak is over half a perfect crystal's. Glassy ones have 0.15 to 0.4 of it, and some lie between.", "The hybrid's gaps of these glasses can miss those of real films by about 2 eV either way. Silica's is 9.9 eV against a measured 8.9 (Afanas'ev and Stesmans, 2000).", "The quick quench leaves defects in some films, such as molecules of water, or silicon with under four anions."], "this_stack": {"electron_barrier_ev": 1.797, "hole_barrier_ev": -0.437, "r2scan_gap_at_one_k_point_ev": 0.369}, "mean_of_all_stacks": {"electron_barrier_ev": 1.519, "hole_barrier_ev": -0.146, "percent_with_a_gap": 81.25}, "partly_crystallised": false, "strongest_bragg_peak_of_the_cations": 0.184, "closest_pair_across_without_hydrogen": {"atoms": "Se–O", "angstrom": 2.95}, "hydrogens_on_no_anion": 0, "oxygens_with_two_or_more_hydrogens": 0, "quench_ps": 16.5, "structure_from_learned_potential": {"lattice_angstrom": [[11.424, 0.0, 0.0], [-5.712, 9.894, 0.0], [0.0, 0.0, 26.404]], "sites_fractional": [["W", 0.1529, 0.635, 0.0663], ["Se", 0.822, 0.3049, 0.0021], ["Se", 0.822, 0.3059, 0.1295], ["W", 0.3214, 0.9723, 0.0662], ["Se", 0.9883, 0.6372, 0.0029], ["Se", 0.9856, 0.6384, 0.1278], ["W", 0.1558, 0.1375, 0.0655], ["Se", 0.8222, 0.8051, 0.0015], ["Se", 0.8206, 0.8043, 0.1276], ["W", 0.3213, 0.4705, 0.0653], ["Se", 0.9885, 0.1393, 0.0033], ["Se", 0.9886, 0.1382, 0.128], ["W", 0.4867, 0.8017, 0.0657], ["Se", 0.1543, 0.4709, 0.0024], ["Se", 0.1558, 0.47, 0.1291], ["W", 0.4878, 0.3042, 0.0649], ["Se", 0.1559, 0.9713, 0.0021], ["Se", 0.1542, 0.9708, 0.129], ["W", 0.6558, 0.6378, 0.0641], ["Se", 0.3211, 0.3042, 0.0019], ["Se", 0.3224, 0.3049, 0.1283], ["W", 0.8216, 0.9709, 0.0654], ["Se", 0.4871, 0.6367, 0.0021], ["Se", 0.4907, 0.6369, 0.1274], ["W", 0.6551, 0.142, 0.066], ["Se", 0.3194, 0.8016, 0.0048], ["Se", 0.3206, 0.8035, 0.1286], ["W", 0.8209, 0.47, 0.0654], ["Se", 0.4878, 0.1373, 0.0025], ["Se", 0.4878, 0.1398, 0.1291], ["W", 0.9883, 0.8059, 0.065], ["Se", 0.6556, 0.4701, 0.0015], ["Se", 0.6538, 0.471, 0.1276], ["W", 0.9879, 0.306, 0.0659], ["Se", 0.6525, 0.9721, 0.0042], ["Se", 0.6531, 0.9718, 0.1271], ["Nd", 0.8743, 0.4998, 0.2736], ["O", 0.5112, 0.1011, 0.7742], ["Nd", 0.2024, 0.8601, 0.2688], ["O", 0.3619, 0.1257, 0.4606], ["O", 0.9859, 0.9881, 0.7535], ["Nd", 0.4156, 0.5802, 0.8688], ["Nd", 0.0751, 0.1848, 0.5519], ["O", 0.6313, 0.6027, 0.5196], ["Zn", 0.998, 0.6781, 0.6316], ["Zn", 0.7685, 0.9807, 0.5168], ["Nd", 0.7231, 0.5172, 0.6951], ["O", 0.635, 0.7253, 0.2939], ["Zn", 0.5338, 0.6323, 0.3528], ["O", 0.6537, 0.3072, 0.4764], ["O", 0.8852, 0.017, 0.3409], ["Zn", 0.6005, 0.6243, 0.4519], ["N", 0.0796, 0.8249, 0.4613], ["N", 0.2172, 0.8326, 0.792], ["Zn", 0.5692, 0.0917, 0.5433], ["Zn", 0.7759, 0.5944, 0.5624], ["Nd", 0.7773, 0.5891, 0.8648], ["Zn", 0.3122, 0.0127, 0.7562], ["N", 0.4722, 0.8728, 0.6602], ["Zn", 0.8134, 0.3783, 0.5858], ["Zn", 0.3974, 0.0566, 0.3945], ["Nd", 0.1162, 0.6785, 0.3975], ["Zn", 0.2641, 0.9363, 0.4843], ["O", 0.0269, 0.099, 0.8766], ["O", 0.3514, 0.8778, 0.4171], ["O", 0.6543, 0.1029, 0.8819], ["O", 0.7859, 0.9997, 0.235], ["Zn", 0.2959, 0.743, 0.6793], ["N", 0.3359, 0.9204, 0.8951], ["Zn", 0.0852, 0.949, 0.7014], ["Nd", 0.9735, 0.3705, 0.694], ["Zn", 0.768, 0.0969, 0.3373], ["Nd", 0.5653, 0.115, 0.6813], ["N", 0.9175, 0.5198, 0.5363], ["O", 0.3998, 0.6053, 0.2346], ["O", 0.4221, 0.9621, 0.2388], ["Nd", 0.544, 0.1594, 0.2864], ["Zn", 0.9207, 0.3566, 0.3687], ["O", 0.1038, 0.6141, 0.2346], ["O", 0.0104, 0.7338, 0.8809], ["N", 0.7447, 0.9333, 0.588], ["O", 0.8736, 0.4827, 0.4043], ["O", 0.6314, 0.7144, 0.6855], ["Zn", 0.8476, 0.4409, 0.4741], ["Zn", 0.0084, 0.4653, 0.8482], ["O", 0.4763, 0.6942, 0.4113], ["Zn", 0.9524, 0.0883, 0.6911], ["O", 0.1866, 0.7312, 0.6141], ["O", 0.2651, 0.134, 0.8029], ["O", 0.3302, 0.4196, 0.7983], ["Nd", 0.8527, 0.7949, 0.3234], ["O", 0.8181, 0.2818, 0.3036], ["O", 0.6675, 0.4382, 0.3053], ["Nd", 0.1149, 0.2312, 0.7942], ["O", 0.3826, 0.46, 0.3277], ["N", 0.933, 0.0368, 0.4812], ["Nd", 0.5457, 0.6452, 0.5987], ["O", 0.7009, 0.651, 0.3911], ["Nd", 0.4777, 0.3286, 0.8], ["O", 0.2927, 0.734, 0.3179], ["N", 0.1548, 0.2219, 0.3935], ["O", 0.06, 0.9708, 0.2754], ["O", 0.8969, 0.4915, 0.6471], ["O", 0.7976, 0.6464, 0.2384], ["N", 0.195, 0.5815, 0.8602], ["Zn", 0.3995, 0.8433, 0.5927], ["N", 0.1745, 0.5968, 0.7204], ["Nd", 0.7648, 0.9592, 0.8917], ["O", 0.3185, 0.0398, 0.3284], ["O", 0.5448, 0.8025, 0.8901], ["Zn", 0.1801, 0.7382, 0.8815], ["Nd", 0.2205, 0.5141, 0.2857], ["Zn", 0.8799, 0.8857, 0.5979], ["O", 0.3513, 0.4878, 0.6376], ["Zn", 0.7965, 0.1292, 0.6109], ["O", 0.5384, 0.4674, 0.8711], ["Nd", 0.207, 0.9557, 0.5998], ["Nd", 0.5361, 0.8382, 0.2472], ["Nd", 0.4748, 0.906, 0.8241], ["O", 0.4864, 0.714, 0.7891], ["O", 0.1234, 0.2694, 0.707], ["O", 0.6226, 0.4757, 0.6053], ["Nd", 0.2601, 0.4504, 0.4269], ["O", 0.58, 0.1869, 0.3779], ["Nd", 0.2967, 0.2658, 0.6593], ["N", 0.379, 0.9549, 0.5411], ["Nd", 0.3962, 0.5583, 0.7238], ["O", 0.0963, 0.2575, 0.2557], ["O", 0.7223, 0.9935, 0.8097], ["Zn", 0.9989, 0.7084, 0.5172], ["O", 0.0017, 0.6954, 0.321], ["O", 0.4578, 0.4175, 0.4464], ["Nd", 0.4916, 0.3305, 0.5239], ["N", 0.7843, 0.0905, 0.6888], ["Zn", 0.9926, 0.9199, 0.4705], ["N", 0.6705, 0.2009, 0.5976], ["O", 0.7372, 0.3283, 0.7241], ["Zn", 0.9633, 0.1152, 0.4115], ["O", 0.288, 0.1903, 0.5722], ["O", 0.8272, 0.82, 0.8474], ["N", 0.2847, 0.0378, 0.6829], ["Zn", 0.2126, 0.6373, 0.7908], ["Zn", 0.6766, 0.1645, 0.4376], ["Nd", 0.7395, 0.8173, 0.7667], ["O", 0.2073, 0.6165, 0.4695], ["O", 0.8403, 0.1903, 0.4056], ["Nd", 0.75, 0.2227, 0.8], ["Zn", 0.6562, 0.9018, 0.662], ["Nd", 0.6359, 0.4127, 0.3925], ["O", 0.478, 0.3887, 0.7151], ["O", 0.8272, 0.4164, 0.8513], ["O", 0.971, 0.7465, 0.6988], ["O", 0.1133, 0.4763, 0.3663], ["Nd", 0.441, 0.8029, 0.4815], ["O", 0.7105, 0.5857, 0.7791], ["Zn", 0.0973, 0.7244, 0.7374], ["Nd", 0.1516, 0.531, 0.5552], ["Nd", 0.5337, 0.4999, 0.2515], ["O", 0.3905, 0.6867, 0.5563], ["Nd", 0.074, 0.9204, 0.8347], ["O", 0.1955, 0.3775, 0.5118], ["O", 0.0429, 0.0375, 0.6366], ["O", 0.9816, 0.3322, 0.7873], ["O", 0.4209, 0.2664, 0.258], ["N", 0.9447, 0.7691, 0.5801], ["Zn", 0.4431, 0.8326, 0.3629], ["Zn", 0.9536, 0.0643, 0.2706], ["O", 0.5839, 0.9673, 0.3226], ["Zn", 0.2554, 0.1793, 0.432], ["Nd", 0.237, 0.1906, 0.3106], ["O", 0.638, 0.0231, 0.4867], ["O", 0.9908, 0.3011, 0.5976], ["H", 0.118, 0.6037, 0.1992], ["H", 0.1034, 0.2565, 0.2193], ["H", 0.8312, 0.7076, 0.21], ["H", 0.8085, 0.0422, 0.2023], ["H", 0.0751, 0.1443, 0.9069], ["H", 0.6246, 0.137, 0.9093], ["H", 0.3155, 0.9957, 0.9023], ["H", 0.3889, 0.9207, 0.926]]}, "structure_after_r2scan": {"lattice_angstrom": [[11.424, 0.0, 0.0], [-5.712, 9.894, 0.0], [0.0, 0.0, 26.404]], "sites_fractional": [["W", 0.0973, 0.5912, 0.0619], ["Se", 0.7638, 0.2591, 0.9993], ["Se", 0.7646, 0.259, 0.1264], ["W", 0.2652, 0.9259, 0.0618], ["Se", 0.9303, 0.5909, 0.9984], ["Se", 0.9314, 0.5935, 0.1251], ["W", 0.0988, 0.0913, 0.0614], ["Se", 0.7651, 0.7595, 0.9975], ["Se", 0.7637, 0.7583, 0.1245], ["W", 0.2638, 0.4249, 0.061], ["Se", 0.931, 0.0932, 0.9991], ["Se", 0.9322, 0.0916, 0.1245], ["W", 0.4303, 0.757, 0.0613], ["Se", 0.096, 0.4247, 0.9981], ["Se", 0.0988, 0.4254, 0.1254], ["W", 0.4311, 0.259, 0.062], ["Se", 0.099, 0.925, 0.9977], ["Se", 0.0981, 0.925, 0.1251], ["W", 0.5975, 0.5921, 0.0605], ["Se", 0.2649, 0.2582, 0.9979], ["Se", 0.2639, 0.2588, 0.125], ["W", 0.7636, 0.9249, 0.0618], ["Se", 0.43, 0.5913, 0.9971], ["Se", 0.4309, 0.5905, 0.1238], ["W", 0.5971, 0.0932, 0.0631], ["Se", 0.2625, 0.7569, 0.9986], ["Se", 0.2652, 0.7589, 0.1251], ["W", 0.7644, 0.4255, 0.0626], ["Se", 0.4322, 0.0937, 0.9991], ["Se", 0.4299, 0.0928, 0.1261], ["W", 0.9317, 0.7594, 0.0612], ["Se", 0.5987, 0.4244, 0.9983], ["Se", 0.5969, 0.4268, 0.1253], ["W", 0.9308, 0.2596, 0.0623], ["Se", 0.5967, 0.9273, 0.999], ["Se", 0.5963, 0.9235, 0.1252], ["Nd", 0.8949, 0.5246, 0.2983], ["O", 0.5277, 0.1073, 0.7737], ["Nd", 0.2224, 0.8799, 0.2758], ["O", 0.3729, 0.1462, 0.4646], ["O", 0.0011, 0.9898, 0.7538], ["Nd", 0.4289, 0.5884, 0.8613], ["Nd", 0.0959, 0.202, 0.552], ["O", 0.6457, 0.6068, 0.5219], ["Zn", 0.0171, 0.6835, 0.6348], ["Zn", 0.7798, 0.9952, 0.5175], ["Nd", 0.7366, 0.5145, 0.6929], ["O", 0.657, 0.7529, 0.2984], ["Zn", 0.558, 0.6624, 0.3578], ["O", 0.6718, 0.3324, 0.4777], ["O", 0.905, 0.0378, 0.3411], ["Zn", 0.6158, 0.6458, 0.4558], ["N", 0.091, 0.8378, 0.4641], ["N", 0.2236, 0.8512, 0.7928], ["Zn", 0.5731, 0.1009, 0.5477], ["Zn", 0.7947, 0.6014, 0.5659], ["Nd", 0.7852, 0.5932, 0.8555], ["Zn", 0.3285, 0.0262, 0.7582], ["N", 0.4852, 0.8839, 0.6636], ["Zn", 0.8379, 0.3829, 0.584], ["Zn", 0.4038, 0.0742, 0.3992], ["Nd", 0.1304, 0.6989, 0.4044], ["Zn", 0.2731, 0.9576, 0.4879], ["O", 0.0314, 0.1053, 0.8715], ["O", 0.3573, 0.8909, 0.4177], ["O", 0.6691, 0.1044, 0.8764], ["O", 0.7892, 0.0216, 0.2346], ["Zn", 0.3103, 0.7448, 0.6812], ["N", 0.3552, 0.9153, 0.8912], ["Zn", 0.1067, 0.9433, 0.7077], ["Nd", 0.9803, 0.3662, 0.6907], ["Zn", 0.786, 0.1166, 0.3395], ["Nd", 0.5689, 0.1206, 0.6813], ["N", 0.944, 0.5279, 0.5354], ["O", 0.4253, 0.6272, 0.234], ["O", 0.4397, 0.9884, 0.2408], ["Nd", 0.5563, 0.1842, 0.2939], ["Zn", 0.9487, 0.3673, 0.3744], ["O", 0.0983, 0.6193, 0.2443], ["O", 0.0163, 0.7268, 0.8752], ["N", 0.75, 0.9316, 0.5878], ["O", 0.8877, 0.5016, 0.4006], ["O", 0.6447, 0.7205, 0.6841], ["Zn", 0.8672, 0.4579, 0.4726], ["Zn", 0.0062, 0.4738, 0.8555], ["O", 0.4936, 0.7113, 0.4181], ["Zn", 0.9717, 0.0895, 0.686], ["O", 0.2041, 0.7385, 0.615], ["O", 0.2773, 0.1432, 0.8065], ["O", 0.3365, 0.4236, 0.7933], ["Nd", 0.8728, 0.8217, 0.3288], ["O", 0.8348, 0.2987, 0.3087], ["O", 0.6705, 0.4387, 0.3127], ["Nd", 0.1253, 0.2313, 0.7887], ["O", 0.4025, 0.4916, 0.3308], ["N", 0.9512, 0.0553, 0.4846], ["Nd", 0.5647, 0.6587, 0.598], ["O", 0.7202, 0.67, 0.3945], ["Nd", 0.4826, 0.334, 0.7978], ["O", 0.3297, 0.7591, 0.3136], ["N", 0.1731, 0.2486, 0.3933], ["O", 0.0729, 0.9897, 0.2749], ["O", 0.9099, 0.4954, 0.647], ["O", 0.8136, 0.653, 0.2511], ["N", 0.1973, 0.5729, 0.8591], ["Zn", 0.4106, 0.8532, 0.5954], ["N", 0.1876, 0.5884, 0.7182], ["Nd", 0.7724, 0.9608, 0.8857], ["O", 0.3305, 0.0598, 0.3314], ["O", 0.5546, 0.8044, 0.888], ["Zn", 0.1962, 0.7492, 0.8638], ["Nd", 0.2445, 0.5374, 0.2868], ["Zn", 0.8942, 0.8938, 0.5967], ["O", 0.3704, 0.4965, 0.6356], ["Zn", 0.8042, 0.129, 0.6115], ["O", 0.549, 0.4753, 0.8682], ["Nd", 0.2162, 0.9651, 0.6015], ["Nd", 0.5458, 0.859, 0.2548], ["Nd", 0.4906, 0.907, 0.819], ["O", 0.5078, 0.7201, 0.7864], ["O", 0.1368, 0.2695, 0.7032], ["O", 0.6361, 0.4841, 0.6062], ["Nd", 0.2811, 0.4766, 0.4274], ["O", 0.5874, 0.2044, 0.3827], ["Nd", 0.3104, 0.2727, 0.6573], ["N", 0.3852, 0.9633, 0.5433], ["Nd", 0.4211, 0.5637, 0.7203], ["O", 0.1145, 0.2784, 0.2579], ["O", 0.734, 0.9962, 0.8054], ["Zn", 0.017, 0.7175, 0.5202], ["O", 0.0348, 0.7412, 0.3322], ["O", 0.4697, 0.4338, 0.4472], ["Nd", 0.5076, 0.3518, 0.5258], ["N", 0.8068, 0.0985, 0.6887], ["Zn", 0.0042, 0.9329, 0.473], ["N", 0.6861, 0.21, 0.6], ["O", 0.7481, 0.3277, 0.7225], ["Zn", 0.9848, 0.136, 0.4149], ["O", 0.3066, 0.2047, 0.5727], ["O", 0.836, 0.8225, 0.8453], ["N", 0.3015, 0.0507, 0.6834], ["Zn", 0.1915, 0.5624, 0.7876], ["Zn", 0.6863, 0.1799, 0.4406], ["Nd", 0.7548, 0.8222, 0.7636], ["O", 0.2239, 0.6314, 0.4715], ["O", 0.8533, 0.2037, 0.4102], ["Nd", 0.7673, 0.2244, 0.7962], ["Zn", 0.6691, 0.9114, 0.6637], ["Nd", 0.6466, 0.4294, 0.3988], ["O", 0.4924, 0.3907, 0.7129], ["O", 0.8242, 0.4098, 0.8502], ["O", 0.9899, 0.7442, 0.7028], ["O", 0.1324, 0.5056, 0.3661], ["Nd", 0.4479, 0.8218, 0.4843], ["O", 0.7219, 0.5928, 0.7742], ["Zn", 0.1196, 0.718, 0.7426], ["Nd", 0.1724, 0.5431, 0.5553], ["Nd", 0.5517, 0.5202, 0.2612], ["O", 0.4115, 0.7028, 0.5569], ["Nd", 0.0785, 0.926, 0.8346], ["O", 0.2192, 0.3947, 0.5103], ["O", 0.0631, 0.0552, 0.6283], ["O", 0.0003, 0.3423, 0.784], ["O", 0.4297, 0.2881, 0.2619], ["N", 0.9624, 0.776, 0.5834], ["Zn", 0.4605, 0.8564, 0.367], ["Zn", 0.9615, 0.0793, 0.2682], ["O", 0.5991, 0.9937, 0.3271], ["Zn", 0.2783, 0.2149, 0.4348], ["Nd", 0.2416, 0.2007, 0.3118], ["O", 0.6468, 0.0362, 0.4887], ["O", 0.0078, 0.3155, 0.5969], ["H", 0.0905, 0.603, 0.2083], ["H", 0.1393, 0.2808, 0.2228], ["H", 0.858, 0.7176, 0.2243], ["H", 0.8016, 0.0974, 0.2142], ["H", 0.089, 0.1635, 0.8981], ["H", 0.6443, 0.1501, 0.9011], ["H", 0.3554, 0.0045, 0.8901], ["H", 0.4064, 0.9165, 0.9228]]}, "definitions": "The barrier for holes is the channel's valence edge less the insulator's, and that for electrons is the insulator's conduction edge less the channel's. By our own rule, the glass's valence edge passes over one filled level for every 20 anions, which in oxides usually puts it 0.2 to 0.7 eV under the highest, and with nitrogen can put it further. Its conduction edge passes over up to as many empty levels that are spread over fewer than ten atoms.", "run_times": ["r²SCAN and HSE06 on the channel in our DFT code, 2 runs (3 to 12 atoms): 24 to 45 s each on 16 vCPUs (AMD EPYC, Intel Xeon).", "melt, quench and vibrations of the glass with PET-MAD, 6 runs (111 atoms): 987 to 1,291 s each on 4 vCPUs (Intel Xeon).", "r²SCAN relaxation of the glass in our DFT code, with no result: 482 s on 16 vCPUs (AMD EPYC).", "r²SCAN relaxation of the glass in our DFT code, 5 runs (111 atoms): 195 to 603 s each on 16 vCPUs (AMD EPYC).", "levels of the glass in our DFT code, once with HSE06 and twice with dielectric-dependent PBE0, 5 runs (111 atoms): 433 to 662 s each on 16 vCPUs (AMD EPYC, Intel Xeon).", "melt and quench of the film with PET-MAD, 16 runs (144 atoms): 1,011 to 2,957 s each on 4 vCPUs (AMD EPYC, Intel Xeon).", "relaxation of the sheet on the film with PET-MAD and D3, 16 runs (180 atoms): 258 to 596 s each on 4 vCPUs (AMD EPYC, Intel Xeon).", "r²SCAN+rVV10 relaxation of the stack in our DFT code, 16 runs (180 atoms): 125 to 251 s each on 16 vCPUs (AMD EPYC)."]}